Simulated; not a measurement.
{"formula": "Ba2Pd5Zn12", "space_group": "R-3m", "property": "orbital make-up of the electronic states", "method": {"name": "r²SCAN, with Löwdin's projections of the states", "program": "our DFT code", "known_error": "In our tests on 61 crystals, our DFT code and VASP agreed within 0.05 eV on a centre and 1 point on a share nine times in ten, but another choice of orbitals often changes a share by 10 to 60% of itself, and typically moves a centre by 0.1 eV, or by 0.3 for an early metal's d and 0.7 for a metal's p."}, "notes": ["Our DFT code projects the states on free atoms' orbitals, made orthogonal by Löwdin's method, and our own script averages over energy, so counts and shares are approximate.", "A shell's centre is the mean energy of the middle 80% of its filled states, over all its element's atoms, and its marks are the means around their 10% and 90% points. Its count includes its share of the bonds, so a formally empty shell has one too.", "In our tests against measurement (in arXiv:1505.05245 and arXiv:2007.11150), r²SCAN put the d states of Zn and Cd 1.6 to 3.2 eV too high.", "Energies are from the Fermi level, and states are counted down to −12 eV, or −17 for Ba 5p and Zn 3d. A shell may have gaps between its marks, so its centre is a mean and needn't be a level. Weight in a distant band can pull a mark far out, and the centre too.", "Densities of states are of both spins, and are converged to about 5%, except beside narrow peaks and in dips. Those at the Fermi level are averaged over about 0.1 eV, so beside a steep edge they take in its tail.", "The empty d shell of Ba is projected on for the shares, and not for the counts.", "The d shell of Ba is wide enough to take in part of the neighbours' states, so its weight at the Fermi level can be too high.", "These states are calculated without spin–orbit coupling, which would split Ba 5p."], "caution": "Some of these results are doubtful; see the notes after them.", "values": {"filled_shells": {"Ba 5p": {"electrons_per_atom": 6.0, "centre_eV": -13.53, "lower_mark_eV": -13.8, "upper_mark_eV": -13.0}, "Pd 4d": {"electrons_per_atom": 9.6, "centre_eV": -3.15, "lower_mark_eV": -5.0, "upper_mark_eV": -1.5}, "Zn 3d": {"electrons_per_atom": 10.0, "centre_eV": -7.45, "lower_mark_eV": -7.9, "upper_mark_eV": -7.0}}, "states_at_the_fermi_level_per_eV_per_atom": 0.41, "mean_states_per_eV_per_atom_in_ranges_from_the_fermi_level": {"−1.5 to 0 eV": 0.45, "−0.3 to 0 eV": 0.4, "0 to 0.3 eV": 0.38, "0 to 1.5 eV": 0.38}, "shares_at_the_fermi_level_percent": {"Ba 5d": 23, "Pd 4d": 14, "Zn 3d": 1, "the rest": 63}, "states_at_the_fermi_level_per_eV_per_atom_of_its_element": {"Ba 5d": 0.88, "Pd 4d": 0.21, "Zn 3d": 0.008}}, "structure": {"cell": {"a": 9.473, "c": 13.078}, "sites": [["Ba", "6c", 0, 0, 0.3503], ["Pd", "6c", 0, 0, 0.1047], ["Pd", "9d", 0.5, 0, 0.5], ["Zn", "18f", 0.2746, 0, 0], ["Zn", "18h", 0.152, 0.848, 0.1774]], "relaxed_in": "r²SCAN", "starting_structure": "a calculated one from the Alexandria database"}, "ground_state": {"method": "r²SCAN", "program": "our DFT code", "energy_above_hull_meV_per_atom": 87, "magnetic_order": "none"}, "notes_on_the_results": {"notes": ["Within 1.5 eV of the Fermi level the density of states, per eV and atom and averaged over about 0.1 eV, is highest (0.62) at −1.20 eV. Within 1.5 eV of the Fermi level it is lowest (0.30) at the upper end of that range.", "The rest of the states lies in shells that aren't named, such as most elements' outer s, or in no orbital, as between the atoms. At the Fermi level it is so large that the named shells are a poor description. Most metals' empty p shells aren't projected on, so their neighbours' counts and shares take in part of that weight."]}, "run_times": {"this_property": ["Our DFT code, r²SCAN single point with density of states, 2 runs (19 atoms, 5×5×5 k-mesh, 10×10×10 k-mesh for the density of states): 63 to 97 s each on 16 vCPUs (Intel Xeon).", "Of these, the runs added for the analysis of the shells (methods run: r²SCAN) used 26 vCPU-minutes.", "Of these, the runs added for the analysis of the Fermi level (methods run: r²SCAN) used 17 vCPU-minutes.", "A calculation may also rest on runs that weren't added for it."]}}